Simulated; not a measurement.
{"layers_of": "SiH3", "formula": "SiH3", "series": "Only the coverage changes.", "face": "tetragonal MoSi₂(110)", "about": "Part of a network of reactions for the thermal atomic layer deposition of MoSi2 on itself. The slab was cut from the crystal at rev-vdW-DF2's lattice (a = 3.215, c = 7.867 Å), and is 6.8 Å thick, with its lowest 50% of atoms held and Mo and Si outermost. In rev-vdW-DF2 its surface energy is 8% above that of the lowest face that was tried, (112), at chemical potentials midway between those of the film's equilibria with its two neighbouring solids. In rev-vdW-DF2's tests of this slab with Cl, CO and an adatom, a finer k-mesh than the energies' moved an energy of adsorption by up to 0.005 eV (0.2%), a wider cell (where the site was the same) by 0.007 eV (0.3%), and more held layers by 0.04 eV (2.1%), where the percentages are of those energies' mean size. The film is taken to be this form of the crystal, though it may grow in another, or be amorphous.", "method": "Plane-wave PAW DFT in our DFT code. rev-vdW-DF2 made the structures and vibrations, from starts that learned potentials proposed, and r²SCAN+rVV10, optB88-vdW and RPBE are single points on those structures. optB88-vdW is close kin to rev-vdW-DF2, so their agreement shows little. RPBE has no dispersion, so it binds large fragments too weakly, to the slab and to each other. A star marks what is adsorbed. Energies are electronic, with no zero-point energy unless they say so. PET-MAD ran with D3 dispersion. The slab is Mo28Si56, with its lowest 42 atoms held, in a cell of 1.25 nm² by 25 Å, with a dipole correction. Its k-mesh is 2×2 shifted for structures and 3×3 for energies, which are extrapolated from a Gaussian smearing of 0.2 eV. Each energy had a search for lower electronic states. rev-vdW-DF2's also tested for a magnet, and the other methods have spin only where it found one. Each layer is the lowest that was found with every copy whole and touching the slab, and with no atom of the slab over about 1.8 Å from its site. It has to repeat with the cell, so an order that doesn't fit is missed. Copies may not come within bonding distance, of about 1.25 single bonds, except by metal, Si or B atoms, or as bare P. Nothing here tests a layer against breaking up, or against a compound of the film.", "known_errors": ["Against 9 binding energies of H, O and small molecules on Ru, Rh and Ir, derived from measurements, the mean absolute error was 0.33 eV (29% of the mean size) in rev-vdW-DF2, 0.49 (43%) in r²SCAN+rVV10, 0.33 (29%) in optB88-vdW and 0.29 (25%) in RPBE. In rev-vdW-DF2, all of them were too strong. RPBE's error is mostly that of NH₃ and two alkanes, which it binds too weakly or not at all. In rev-vdW-DF2, 7 differences between them of over 0.2 eV (0.61 on average) were 25% off, and 100% had the right sign. So rev-vdW-DF2 missed our pass mark (0.2 eV and 25%, with differences under 50% off and 85% right in sign). Trends between faces are barely tested. No measured case had a halogen, a precursor or a large ligand, or was on Mo or a compound.", "Against the 7 densest layers seen in vacuum on Ru and Rh, the mean absolute error was 0.10 of a layer (17% of the mean size) in rev-vdW-DF2, 0.14 (23%) in r²SCAN+rVV10, 0.10 (17%) in optB88-vdW and 0.08 (14%) in RPBE. Ours end where one more molecule binds by under 30 kT, partly at assumed temperatures, and Cl's and Br's were 56% and 31% too dense in rev-vdW-DF2, though slow sticking may limit the measured ones. Against 2 measured falls of binding with coverage on Ru, the mean absolute error was 0.18 eV (41% of the mean size) in rev-vdW-DF2, 0.15 (34%) in r²SCAN+rVV10, 0.18 (40%) in optB88-vdW and 0.07 (16%) in RPBE. So rev-vdW-DF2 met our pass mark (20% in the layers, and 0.2 eV and 50% in the falls). No measured case was of a large ligand, or on Mo or a compound.", "For 42 random fragments and faces, a search twice as long from another seed differed by 0.010 eV a copy on average over 216 counts (4% of their mean change with coverage), and 0.24 at worst, where no atom of the slab had moved by over 0.8 Å. Where one had, it was 0.037 eV a copy on average over 69 counts (11% of their mean change with coverage), and 0.23 at worst.", "In 54 random cases with no spin in the narrower cells, VASP's r²SCAN+rVV10 gave the changes in a copy's mean energy with coverage within 0.011 eV of this program's on average (2.4% of their mean size), and 0.05 eV at worst."], "search": "At each count the learned potential PET-MAD began 80 to 96 relaxations, of ordered and random arrangements and of changes to the lowest. Another learned potential also ranked the lowest, with short anneals. DFT relaxed up to 4 of each count, and a lower one may exist.", "reaction": "SiH4(g) → SiH3* + 0.5 H2(g)", "how_to_read": "A further copy's energy is the mean for those added since the row before. Structures have z from the clean slab's highest atom, and leave out H. Distances between copies leave out H. Only the last listed copy vibrates, with everything else still, and it needn't be a typical one.", "clean_face_in_rev-vdW-DF2": {"sides_Å": [[12.02, 0.0], [-6.0, 10.42]], "repeats_of_its_smallest_cell": 7, "work_function_eV": 4.45, "highest_atoms_Å": "Si -1.30 7.20 -2.26; Si -4.73 10.17 -2.26; Si 2.13 4.22 -2.26; Si 2.99 8.68 -2.26; Si 5.56 1.24 -2.26; Si 6.42 5.71 -2.26; Si 9.86 2.73 -2.26; Si 0.45 9.17 -2.26; Si 3.02 1.73 -2.26; Si 3.88 6.20 -2.26; Si 10.75 0.25 -2.26; Si 7.31 3.22 -2.26; Si -3.84 7.69 -2.26; Si -0.41 4.71 -2.26; Mo -2.14 9.67 -2.31; Mo 0.43 2.23 -2.31; Mo 1.29 6.70 -2.31; Mo 8.16 0.74 -2.31; Mo 4.72 3.72 -2.31; Mo 5.58 8.19 -2.31; Mo -3.00 5.21 -2.31; Si -0.90 9.43 0.00; Si 1.68 1.99 0.00; Si 2.54 6.45 0.00; Si 9.40 0.50 0.00; Si 5.97 3.48 0.00; Si 6.83 7.94 0.00; Si -1.76 4.97 0.00; Si 0.04 6.94 0.00; Si -3.39 9.92 0.00; Si 3.48 3.96 0.00; Si 4.34 8.43 0.00; Si 6.91 0.99 0.00; Si 7.77 5.45 0.00; Si -0.82 2.48 0.00; Mo -2.57 7.44 -0.11; Mo 0.00 0.00 -0.11; Mo 0.86 4.46 -0.11; Mo 1.72 8.93 -0.11; Mo 4.29 1.49 -0.11; Mo 5.15 5.95 -0.11; Mo 8.59 2.98 -0.11"}, "layers": [{"copies": 1, "per_nm²": 0.8, "each_further_copy_eV": {"rev-vdW-DF2": -1.03, "r²SCAN+rVV10": -1.04, "optB88-vdW": -0.94, "RPBE": -0.51, "range": "0.53 eV, 60% of their mean size (0.10 eV without RPBE)", "signs": "agree"}, "in_rev-vdW-DF2": {"copies_by_their_bonds": {"H to 1 Mo; Si to 1 Mo and 1 Si": 1}, "bonds_to_the_slab_Å": {"H–Mo": "1.85", "Si–Mo": "2.62", "Si–Si": "2.33"}, "mean_bader_charge_e": -0.21, "work_function_eV": 4.5, "largest_move_of_a_slab_atom_Å": 0.24, "the_last_copy's_wavenumbers_cm-1": "93 173 299 371 470 613 650 898 1138 1446 2087 2117", "structure_Å": "Si 6.39 9.04 2.10"}}, {"copies": 3, "per_nm²": 2.4, "each_further_copy_eV": {"rev-vdW-DF2": -1.07, "r²SCAN+rVV10": -1.15, "optB88-vdW": -0.92, "RPBE": -0.49, "range": "0.66 eV, 73% of their mean size (0.23 eV without RPBE)", "signs": "agree"}, "mean_of_all_copies_eV": {"rev-vdW-DF2": -1.06, "r²SCAN+rVV10": -1.12, "optB88-vdW": -0.93, "RPBE": -0.5}, "in_rev-vdW-DF2": {"copies_by_their_bonds": {"H to 1 Mo; Si to 1 Mo and 2 Si": 2, "H to 1 Mo; Si to 1 Mo and 1 Si": 1}, "bonds_to_the_slab_Å": {"H–Mo": "1.85 to 1.86", "Si–Mo": "2.56 to 2.59", "Si–Si": "2.35 to 2.68"}, "to_the_nearest_other_copy_Å": "4.03 to 4.64", "mean_bader_charge_e": -0.18, "work_function_eV": 4.52, "largest_move_of_a_slab_atom_Å": 0.16, "the_last_copy_is_bonded": "H to 1 Mo; Si to 1 Mo and 2 Si", "the_last_copy's_wavenumbers_cm-1": "90 144 296 360 457 580 612 925 1048 1427 2069 2077", "structure_Å": "Si 5.94 8.89 1.97; Si 3.50 0.33 2.07; Si 8.32 1.38 1.93"}}, {"copies": 4, "per_nm²": 3.2, "each_further_copy_eV": {"rev-vdW-DF2": -1.1, "r²SCAN+rVV10": -1.15, "optB88-vdW": -0.99, "RPBE": -0.48, "range": "0.67 eV, 72% of their mean size (0.16 eV without RPBE)", "signs": "agree"}, "mean_of_all_copies_eV": {"rev-vdW-DF2": -1.07, "r²SCAN+rVV10": -1.13, "optB88-vdW": -0.94, "RPBE": -0.49}, "in_rev-vdW-DF2": {"copies_by_their_bonds": {"H to 1 Mo; Si to 1 Mo and 2 Si": 3, "H to 1 Mo; Si to 1 Mo and 1 Si": 1}, "bonds_to_the_slab_Å": {"H–Mo": "1.85 to 1.86", "Si–Mo": "2.54 to 2.62", "Si–Si": "2.34 to 2.86"}, "to_the_nearest_other_copy_Å": "4.04 to 4.21", "mean_bader_charge_e": -0.18, "work_function_eV": 4.51, "largest_move_of_a_slab_atom_Å": 0.18, "the_last_copy_is_bonded": "H to 1 Mo; Si to 1 Mo and 1 Si", "the_last_copy's_wavenumbers_cm-1": "120 179 301 383 485 608 660 893 1206 1419 2093 2127", "structure_Å": "Si 5.37 9.12 2.04; Si 1.58 7.31 1.94; Si 4.12 -0.04 1.95; Si 7.67 1.89 2.10"}}, {"copies": 5, "per_nm²": 4.0, "each_further_copy_eV": {"rev-vdW-DF2": -1.08, "r²SCAN+rVV10": -1.17, "optB88-vdW": -0.97, "RPBE": -0.49, "range": "0.68 eV, 73% of their mean size (0.20 eV without RPBE)", "signs": "agree"}, "mean_of_all_copies_eV": {"rev-vdW-DF2": -1.07, "r²SCAN+rVV10": -1.13, "optB88-vdW": -0.95, "RPBE": -0.49}, "in_rev-vdW-DF2": {"copies_by_their_bonds": {"H to 1 Mo; Si to 1 Mo and 2 Si": 3, "H to 1 Mo; Si to 1 Mo and 1 Si": 2}, "bonds_to_the_slab_Å": {"H–Mo": "1.84 to 1.86", "Si–Mo": "2.57 to 2.63", "Si–Si": "2.31 to 2.72"}, "to_the_nearest_other_copy_Å": "3.88 to 4.73", "mean_bader_charge_e": -0.17, "work_function_eV": 4.57, "largest_move_of_a_slab_atom_Å": 0.35, "the_last_copy_is_bonded": "H to 1 Mo; Si to 1 Mo and 2 Si", "the_last_copy's_wavenumbers_cm-1": "129 153 297 360 457 590 604 921 1025 1465 2060 2075", "structure_Å": "Si 3.99 -0.24 1.90; Si 4.21 4.91 2.09; Si 0.85 2.96 1.98; Si 2.70 9.90 2.13; Si 8.87 4.74 1.90"}}, {"copies": 6, "per_nm²": 4.8, "each_further_copy_eV": {"rev-vdW-DF2": -0.8, "r²SCAN+rVV10": -0.8, "optB88-vdW": -0.68, "RPBE": -0.02, "range": "0.78 eV, 136% of their mean size (0.12 eV without RPBE)", "signs": "too near zero to tell"}, "mean_of_all_copies_eV": {"rev-vdW-DF2": -1.03, "r²SCAN+rVV10": -1.08, "optB88-vdW": -0.9, "RPBE": -0.41}, "in_rev-vdW-DF2": {"copies_by_their_bonds": {"H to 1 Mo; Si to 1 Mo and 1 Si": 4, "H to 1 Mo; Si to 1 Mo and 2 Si": 2}, "bonds_to_the_slab_Å": {"H–Mo": "1.85 to 1.87", "Si–Mo": "2.54 to 2.65", "Si–Si": "2.32 to 2.58"}, "to_the_nearest_other_copy_Å": "3.58 to 4.23", "mean_bader_charge_e": -0.17, "work_function_eV": 4.45, "largest_move_of_a_slab_atom_Å": 0.19, "the_last_copy_is_bonded": "H to 1 Mo; Si to 1 Mo and 1 Si", "the_last_copy's_wavenumbers_cm-1": "130 180 302 368 475 599 648 900 1292 1428 2105 2129", "structure_Å": "Si 0.45 2.93 1.93; Si -2.19 6.01 2.11; Si 2.20 7.62 2.07; Si 4.04 -0.18 1.88; Si 4.38 4.77 2.04; Si 7.78 1.77 2.10"}}, {"copies": 7, "per_nm²": 5.6, "each_further_copy_eV": {"rev-vdW-DF2": -0.76, "r²SCAN+rVV10": -0.79, "optB88-vdW": -0.64, "RPBE": -0.03, "range": "0.76 eV, 137% of their mean size (0.15 eV without RPBE)", "signs": "too near zero to tell"}, "mean_of_all_copies_eV": {"rev-vdW-DF2": -0.99, "r²SCAN+rVV10": -1.04, "optB88-vdW": -0.87, "RPBE": -0.36}, "in_rev-vdW-DF2": {"copies_by_their_bonds": {"H to 1 Mo; Si to 1 Mo and 1 Si": 5, "H to 1 Mo; Si to 1 Mo and 2 Si": 2}, "bonds_to_the_slab_Å": {"H–Mo": "1.85 to 1.88", "Si–Mo": "2.53 to 2.67", "Si–Si": "2.31 to 2.55"}, "to_the_nearest_other_copy_Å": "3.62 to 4.20", "mean_bader_charge_e": -0.17, "work_function_eV": 4.34, "largest_move_of_a_slab_atom_Å": 0.21, "the_last_copy_is_bonded": "H to 1 Mo; Si to 1 Mo and 1 Si", "the_last_copy's_wavenumbers_cm-1": "160 182 305 364 478 593 640 897 1232 1418 2131 2145", "structure_Å": "Si 3.49 0.32 2.08; Si 4.80 4.38 1.91; Si 8.28 1.37 1.90; Si 0.02 3.26 2.05; Si -2.26 6.07 2.07; Si 6.34 8.97 2.05; Si 2.12 7.51 2.13"}}, {"copies": 8, "per_nm²": 6.4, "each_further_copy_eV": {"rev-vdW-DF2": -0.47, "r²SCAN+rVV10": -0.34, "optB88-vdW": -0.46, "RPBE": 0.02, "range": "0.49 eV, 152% of their mean size (0.13 eV without RPBE)", "signs": "too near zero to tell"}, "mean_of_all_copies_eV": {"rev-vdW-DF2": -0.92, "r²SCAN+rVV10": -0.95, "optB88-vdW": -0.82, "RPBE": -0.31}, "in_rev-vdW-DF2": {"copies_by_their_bonds": {"H to 1 Mo; Si to 1 Mo and 1 Si": 3, "H to 1 Mo; Si to 1 Mo": 2, "Si to 1 Mo": 1, "H to 1 Si; Si to 1 Mo and 1 Si": 1, "Si to 1 Mo and 1 Si": 1}, "bonds_to_the_slab_Å": {"H–Mo": "1.77 to 1.84", "H–Si": "1.69", "Si–Mo": "2.41 to 2.65", "Si–Si": "2.32 to 2.91"}, "to_the_nearest_other_copy_Å": "2.42 to 3.88", "contacts_of_bonding_length_between_copies": {"H–Si": 2, "Si–Si": 2}, "mean_bader_charge_e": -0.17, "work_function_eV": 4.66, "largest_move_of_a_slab_atom_Å": 0.22, "the_last_copy_is_bonded": "Si to 1 Mo and 1 Si", "the_last_copy's_wavenumbers_cm-1": "132 209 233 380 467 514 854 902 929 1950 2021 2065", "structure_Å": "Si 0.65 3.70 2.35; Si 8.97 2.21 2.39; Si 4.91 4.82 2.34; Si 5.88 11.04 2.24; Si 2.24 7.62 2.11; Si 4.71 2.41 2.33; Si -3.31 6.47 2.20; Si -2.02 8.73 2.28"}}, {"copies": 9, "per_nm²": 7.2, "each_further_copy_eV": {"rev-vdW-DF2": 0.45, "r²SCAN+rVV10": 0.42, "optB88-vdW": 0.43, "RPBE": 1.24, "range": "0.82 eV, 129% of their mean size (0.03 eV without RPBE)", "signs": "agree"}, "mean_of_all_copies_eV": {"rev-vdW-DF2": -0.77, "r²SCAN+rVV10": -0.8, "optB88-vdW": -0.68, "RPBE": -0.14}, "in_rev-vdW-DF2": {"copies_by_their_bonds": {"H to 1 Si; Si to 1 Mo and 1 Si": 5, "H to 1 Mo; Si to 1 Mo and 1 Si": 2, "Si to 1 Mo": 2}, "bonds_to_the_slab_Å": {"H–Mo": "1.78", "H–Si": "1.74 to 1.83", "Si–Mo": "2.49 to 2.65", "Si–Si": "2.56 to 2.86"}, "to_the_nearest_other_copy_Å": "2.46 to 4.01", "contacts_of_bonding_length_between_copies": {"Si–Si": 3}, "mean_bader_charge_e": -0.21, "work_function_eV": 5.13, "largest_move_of_a_slab_atom_Å": 0.3, "the_last_copy_is_bonded": "Si to 1 Mo", "the_last_copy's_wavenumbers_cm-1": "114 152 248 282 481 505 859 900 935 2078 2088 2103", "structure_Å": "Si 3.58 2.60 2.20; Si 7.44 3.60 2.23; Si 2.72 8.50 2.38; Si 0.62 5.24 2.20; Si -5.48 10.43 2.43; Si 9.74 2.51 2.25; Si -1.01 10.80 2.21; Si 4.53 6.83 2.35; Si -2.85 7.25 2.47"}}, {"copies": 10, "per_nm²": 8.0, "each_further_copy_eV": {"rev-vdW-DF2": 0.48, "r²SCAN+rVV10": 0.6, "optB88-vdW": 0.61, "RPBE": 1.29, "range": "0.81 eV, 109% of their mean size (0.13 eV without RPBE)", "signs": "agree"}, "mean_of_all_copies_eV": {"rev-vdW-DF2": -0.65, "r²SCAN+rVV10": -0.66, "optB88-vdW": -0.55, "RPBE": 0.0}, "in_rev-vdW-DF2": {"copies_by_their_bonds": {"H to 1 Mo; Si to 1 Mo and 1 Si": 6, "Si to 1 Si": 2, "Si to 1 Mo and 2 Si": 1, "H to 1 Si; Si to 1 Mo and 1 Si": 1}, "bonds_to_the_slab_Å": {"H–Mo": "1.77 to 1.84", "H–Si": "1.77", "Si–Mo": "2.50 to 2.65", "Si–Si": "2.35 to 2.87"}, "to_the_nearest_other_copy_Å": "2.42 to 3.59", "contacts_of_bonding_length_between_copies": {"Si–Si": 3, "H–Si": 1}, "mean_bader_charge_e": -0.15, "work_function_eV": 4.82, "largest_move_of_a_slab_atom_Å": 0.7, "the_last_copy_is_bonded": "H to 1 Mo; Si to 1 Mo and 1 Si", "the_last_copy's_wavenumbers_cm-1": "189 210 275 402 483 670 706 882 950 1653 2027 2095", "structure_Å": "Si -0.92 2.41 3.10; Si 7.74 3.84 2.29; Si 1.71 5.19 2.17; Si 5.00 9.40 2.07; Si -1.80 6.40 2.16; Si 3.61 2.54 2.16; Si 6.63 0.55 2.90; Si 6.04 5.55 2.35; Si -3.08 8.70 2.19; Si 2.11 7.61 2.27"}}], "denser_layers": "With 11 copies DFT's relaxations left no such layer: a copy broke up (5 starts). So the last row is where the search ended, and a real layer may saturate before or after it.", "whether_the_methods_agree_on_further_copies": {"margin_eV": 0.05, "on_each_member's_sign": {"agree": 6, "disagree": 0, "too_close_to_tell": 3}, "on_each_pair's_order": {"agree": 27, "disagree": 0, "too_close_to_tell": 9}}, "run_times": ["a search for a fragment's layers with the learned potential PET-MAD (140 atoms): 5,149 s on 16 vCPUs (AMD EPYC).", "anneals by molecular dynamics, and relaxations with a learned potential, and not DFT, 10 runs (88 to 128 atoms): 103 to 145 s each on one shared H100.", "relaxations with a learned potential, and not DFT, 10 runs (88 to 128 atoms): 1 to 2 s each on one shared H100.", "rev-vdW-DF2 relaxation of a slab in our DFT code, 42 runs (84 to 128 atoms): 23 to 607 s each on 16 vCPUs (AMD EPYC, Intel Xeon).", "rev-vdW-DF2 single point on a slab in our DFT code, with a search for lower electronic states, 11 runs (84 to 124 atoms): 23 to 552 s each on 16 vCPUs (AMD EPYC, Intel Xeon).", "r²SCAN+rVV10 single point on a slab in our DFT code, with a search for lower electronic states, 10 runs (84 to 124 atoms): 89 to 341 s each on 16 vCPUs (AMD EPYC, Intel Xeon).", "optB88-vdW single point on a slab in our DFT code, with a search for lower electronic states, 10 runs (84 to 124 atoms): 34 to 175 s each on 16 vCPUs (AMD EPYC, Intel Xeon).", "RPBE single point on a slab in our DFT code, with a search for lower electronic states, 10 runs (84 to 124 atoms): 28 to 81 s each on 16 vCPUs (AMD EPYC, Intel Xeon).", "rev-vdW-DF2 force constants of an adsorbate by finite differences in our DFT code, 9 runs (88 to 124 atoms): 242 to 906 s each on 16 vCPUs (AMD EPYC, Intel Xeon)."]}